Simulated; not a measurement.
{"formula": "La2Ru2Zn15", "space_group": "R-3m", "property": "electric field gradients and quadrupole couplings", "method": {"name": "r²SCAN", "program": "dft", "known_error": "In our tests on 74 crystals, 83 quadrupole couplings of various elements lay typically 10% from the measured ones, and within 25% four times in five, though small ones can be far off."}, "notes": ["The gradients are for atoms at rest. Vzz is the tensor's principal value of largest size. A coupling is the size of eQVzz/h, for the isotope's tabulated quadrupole moment Q (Stone, IAEA, INDC(NDS)-0833, 2021). A site's number counts its element's sites in the structure's order."], "caution": "Some of these results are doubtful; see the notes after them.", "structure": {"cell": {"a": 9.026, "c": 12.97}, "sites": [["La", "6c", 0, 0, 0.3372], ["Ru", "6c", 0, 0, 0.0995], ["Zn", "9d", 0.5, 0, 0.5], ["Zn", "18f", 0.2812, 0, 0], ["Zn", "18h", 0.1641, 0.8359, 0.1802]], "relaxed_in": "r²SCAN", "starting_structure": "a calculated one from the Alexandria database"}, "values": {"sites": {"La": {"Vzz_1e21_V_per_m2": -0.74, "asymmetry": 0.0, "Vzz_axis": "along c (towards a neighbouring Ru)", "isotope": "139La", "quadrupole_coupling_size_MHz": 3.7, "highest_NQR_line_MHz": 0.793}, "Ru": {"Vzz_1e21_V_per_m2": 4.38, "asymmetry": 0.0, "isotope": "101Ru", "quadrupole_coupling_size_MHz": 48.7, "highest_NQR_line_MHz": 14.6}, "Zn1": {"Vzz_1e21_V_per_m2": -4.1, "asymmetry": 0.98, "isotope": "67Zn", "quadrupole_coupling_size_MHz": 12.1, "highest_NQR_line_MHz": 3.21}, "Zn2": {"Vzz_1e21_V_per_m2": 1.41, "asymmetry": 0.36, "isotope": "67Zn", "quadrupole_coupling_size_MHz": 4.16, "highest_NQR_line_MHz": 1.22}, "Zn3": {"Vzz_1e21_V_per_m2": -2.86, "asymmetry": 0.6, "isotope": "67Zn", "quadrupole_coupling_size_MHz": 8.44, "highest_NQR_line_MHz": 2.38}}}, "ground_state": {"method": "r²SCAN", "program": "dft", "energy_above_hull_meV_per_atom": 20, "magnetic_order": "none"}, "notes_on_the_results": {"notes": ["At La, a coarser mesh of k-points changes the gradient by 10%.", "At Ru, Zn1, Zn2 and Zn3, a coarser mesh of k-points may change the gradient by up to a quarter, or by 0.04 × 10²¹ V/m² where it is small.", "Where the asymmetry is near 1, Vzz's sign and axis say little."]}, "run_times": {"this_property": ["r²SCAN single point with electric field gradients, 2 runs (19 atoms): 23 s (400 k-points) and 28 s (720 k-points) on 16 vCPUs (AMD EPYC)."]}}